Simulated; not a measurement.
{"material": "amorphous SiO₂/largely crystalline HfO₂ with an oxide layer of 75% Na and 25% Li", "family": "dipole layers between amorphous silica and largely crystalline hafnia", "design": {"dopant": "Li", "codopant": "Na", "share": 75}, "added_cations_1e14_per_cm2": {"Li": 1.81, "Na": 5.44}, "method": "Learned potentials made this structure. NEP89 quenched the two films, and PET-MAD relaxed them, and then, with every mass set to 25 u, melted the middle of the stack at 5000 K, held it at 3200 K for 4.5 ps, cooled it to 1400 K in 9 ps and then to 100 K, and relaxed it. r²SCAN at 500 eV (PAW, Γ point, dipole correction) then relaxed it for up to 12 steps, towards 0.12 eV/Å. Atoms tagged 0 stayed where the potentials put them, and those tagged 2 moved as one body. The undoped stacks' and crystalline oxides' values were calculated beforehand in the DFT code, with the same PAW files. A threshold shift is the vacuum step of a blank, which is the same stack with a layer of HfO₂, less this stack's.", "check_against_measurements": "This method missed its check: for six elements, differences between mean shifts were 0.32 V off, where 0.25 was allowed and predicting no change gives 0.44. That supports a large change's direction, and not its size. The other quantities are unchecked. No measured shift was compared for Li. No measured shift was compared for Na.", "limits": "There is no silicon channel, gate metal or fixed charge, and the layer was put at the interface by hand. The potentials have no explicit long-range electrostatics. PET-MAD's energies favour large dipoles more than r²SCAN's do, so it probably exaggerates differences between layers. The slab's free faces can set its gap. The melt's height is fixed by an assumed volume for each oxide, which the added thickness mostly repeats.", "note": "This is one small glass. Its step scatters from glass to glass by 0.6 to 1.2 V, depending on the layer, so only the mean of many is a prediction. A state's shares are as the DFT code divides it among the atoms, and another division would give other shares.", "zero_of_the_shifts": "The blank only adds HfO₂ to HfO₂, which should shift nothing, yet its vacuum step lies 0.26 ± 0.05 V from that of the stack with no layer, for an unknown cause. So the zero of these shifts is unsure by about that much, and those from the blank were mostly more negative than the measured ones.", "threshold_shift_of_all_cells_V": {"mean": -1.454, "standard_error": 0.088, "cells": 125, "mean_from_the_stack_with_no_layer": -1.189}, "r2SCAN": {"vacuum_step_hafnia_less_silica_eV": 0.827, "slab_gap_eV": 3.301, "highest_filled_state_shares": {"Si": 0.0, "O": 0.95, "Hf": 0.04, "Na": 0.01, "Li": 0.0}, "lowest_empty_state_shares": {"Si": 0.28, "O": 0.7, "Hf": 0.0, "Na": 0.02, "Li": 0.0}, "threshold_shift_V": -2.245, "largest_force_left_eV_per_angstrom": 0.112, "dopants": {"Li": {"effective_coordination_number": 2.86, "oxygen_bond_angstrom": 1.874, "share_of_its_oxygens_on_Si": 1.0, "share_of_its_oxygens_on_Hf": 0.0}, "Na": {"effective_coordination_number": 4.65, "oxygen_bond_angstrom": 2.367, "share_of_its_oxygens_on_Si": 0.52, "share_of_its_oxygens_on_Hf": 0.56}}, "Si_O_Si_bridges": 44, "oxygens_on_one_Si": 8, "O_O_bonds": 0}, "structure_from_the_learned_potentials": {"cell_angstrom": [10.5, 10.5, 28.0], "elements": "Si O O Si Si Si Si O O Si Si O Si O O O O O O Si O O Si O O O O Si O Si O Si O O O O O O Si O O O Si O Si O Si Si O Si O Si Si O O Si O O O O O O O Si O Si O O O O O O O O O Hf Hf Hf O O O Hf O Hf O Hf O Hf Hf Hf O O O Hf O O Hf Hf O O Hf Hf O O O Hf O O Hf O O Hf O O O O O Hf Hf O O Hf O O Hf O O Hf Hf O O O O O O O O O O O Hf O O O Na O Na Li O Na Li O O Na Na Na", "tags": "000110000011010101110110011001011111011101001111100011011110010010101010121212222212222122112112112121211122111211212122112212222111211211211122111111111111", "positions_angstrom": [[0.76, 0.581, 5.977], [4.452, 4.374, 8.143], [8.65, 3.185, 6.866], [3.049, 9.896, 13.833], [9.513, 3.601, 10.5], [4.683, 7.5, 6.676], [5.706, 1.906, 6.069], [0.191, 9.733, 6.684], [2.17, 0.05, 5.324], [8.631, 1.666, 6.277], [6.718, 6.625, 10.705], [5.473, 7.576, 10.413], [9.533, 9.768, 7.826], [2.173, 2.189, 11.573], [4.379, 6.017, 6.063], [9.622, 6.798, 13.842], [1.183, 1.844, 6.902], [1.777, 10.36, 10.582], [4.925, 1.804, 19.1], [7.456, 3.475, 12.788], [5.341, 3.475, 5.805], [5.299, 9.762, 9.249], [4.993, 4.54, 11.858], [3.704, 10.429, 7.579], [3.813, 7.754, 8.032], [7.661, 7.071, 11.926], [0.111, 3.999, 11.759], [9.352, 4.511, 7.47], [2.787, 3.875, 6.166], [0.6, 2.394, 11.815], [4.206, 8.718, 5.686], [8.076, 6.565, 13.421], [10.195, 10.051, 9.24], [7.78, 4.934, 13.484], [0.711, 7.836, 10.048], [8.059, 2.338, 13.729], [7.197, 1.58, 5.526], [9.14, 9.969, 14.16], [3.253, 4.409, 9.316], [6.156, 5.148, 10.877], [8.646, 0.603, 7.519], [3.904, 3.995, 10.722], [1.56, 3.396, 7.113], [2.054, 3.38, 8.659], [4.444, 8.357, 9.47], [3.643, 8.449, 14.002], [2.046, 7.016, 10.561], [2.967, 0.821, 11.169], [3.159, 8.234, 10.429], [7.62, 7.162, 7.825], [9.89, 1.242, 5.284], [4.726, 0.668, 8.609], [10.423, 10.285, 13.242], [3.652, 0.149, 12.436], [8.622, 8.436, 7.822], [0.464, 9.37, 10.487], [7.54, 6.71, 9.341], [3.893, 1.281, 9.876], [4.506, 5.548, 12.948], [9.582, 4.357, 9.066], [0.354, 4.46, 6.834], [2.273, 3.139, 15.038], [4.675, 0.869, 5.35], [4.265, 4.461, 6.518], [8.115, 3.486, 11.26], [3.661, 10.243, 5.954], [2.458, 5.815, 9.507], [8.454, 5.859, 7.241], [10.239, 2.122, 10.404], [5.608, 1.663, 7.686], [5.83, 3.281, 12.579], [6.298, 7.531, 6.938], [10.207, 5.116, 18.988], [6.502, 1.608, 22.714], [1.468, 2.94, 17.554], [5.064, 1.607, 21.188], [1.803, 1.49, 16.095], [10.319, 5.102, 21.184], [6.176, 10.356, 20.901], [8.946, 5.101, 22.652], [3.65, 6.862, 20.709], [10.314, 1.606, 21.185], [2.778, 4.897, 18.511], [5.061, 8.608, 21.194], [3.648, 10.36, 20.706], [7.649, 10.355, 22.286], [8.908, 3.347, 20.701], [3.975, 6.647, 18.249], [7.652, 6.854, 22.286], [7.652, 3.352, 22.284], [8.671, 6.926, 17.206], [10.172, 1.478, 19.113], [3.69, 8.612, 22.666], [0.206, 6.926, 17.823], [7.557, 4.357, 18.223], [8.902, 6.857, 20.702], [2.386, 9.517, 19.042], [8.77, 10.243, 18.648], [1.25, 8.607, 22.713], [3.559, 6.153, 16.315], [2.399, 6.857, 22.291], [6.256, 2.796, 17.854], [6.185, 3.355, 20.893], [5.344, 5.38, 19.13], [10.097, 9.56, 11.807], [9.364, 3.28, 18.476], [0.935, 3.354, 20.893], [6.507, 5.103, 22.714], [8.522, 1.423, 15.49], [1.39, 9.724, 13.651], [2.099, 7.701, 18.193], [2.401, 3.354, 22.287], [3.248, 0.452, 15.036], [7.528, 8.698, 18.979], [0.928, 6.856, 20.9], [10.465, 8.885, 19.034], [0.926, 10.358, 20.9], [7.174, 6.667, 18.603], [2.397, 10.358, 22.29], [8.942, 8.606, 22.657], [6.602, 1.923, 16.12], [2.372, 4.578, 16.434], [3.692, 1.607, 22.662], [3.657, 3.353, 20.705], [3.151, 2.89, 18.709], [6.177, 6.857, 20.903], [1.255, 5.104, 22.713], [10.313, 8.607, 21.186], [5.068, 5.104, 21.19], [0.037, 0.936, 15.713], [0.726, 5.643, 16.358], [4.255, 8.679, 19.037], [8.898, 10.357, 20.699], [9.173, 2.987, 16.522], [4.24, 3.224, 17.09], [6.502, 8.606, 22.716], [7.708, 1.559, 18.562], [8.229, 10.05, 16.618], [1.25, 1.61, 22.715], [2.53, 0.587, 17.934], [8.863, 8.405, 15.57], [0.155, 8.254, 16.252], [3.696, 5.105, 22.658], [8.942, 1.601, 22.659], [1.636, 7.447, 14.783], [5.805, 7.236, 17.394], [1.226, 1.29, 9.012], [0.348, 5.819, 12.686], [0.09, 1.407, 12.955], [9.12, 5.012, 15.61], [3.589, 7.094, 12.731], [1.874, 6.589, 12.063], [7.31, 7.375, 14.588], [5.141, 6.941, 14.983], [5.783, 9.668, 17.666], [4.692, 2.39, 14.745]]}, "structure_after_r2SCAN": {"cell_angstrom": [10.5, 10.5, 28.0], "elements": "Si O O Si Si Si Si O O Si Si O Si O O O O O O Si O O Si O O O O Si O Si O Si O O O O O O Si O O O Si O Si O Si Si O Si O Si Si O O Si O O O O O O O Si O Si O O O O O O O O O Hf Hf Hf O O O Hf O Hf O Hf O Hf Hf Hf O O O Hf O O Hf Hf O O Hf Hf O O O Hf O O Hf O O Hf O O O O O Hf Hf O O Hf O O Hf O O Hf Hf O O O O O O O O O O O Hf O O O Na O Na Li O Na Li O O Na Na Na", "tags": "000110000011010101110110011001011111011101001111100011011110010010101010121212222212222122112112112121211122111211212122112212222111211211211122111111111111", "positions_angstrom": [[0.76, 0.581, 5.977], [4.452, 4.374, 8.143], [8.65, 3.185, 6.866], [3.044, 9.864, 13.779], [9.489, 3.567, 10.479], [4.683, 7.5, 6.676], [5.706, 1.906, 6.069], [0.191, 9.733, 6.684], [2.17, 0.05, 5.324], [8.631, 1.666, 6.277], [6.693, 6.572, 10.668], [5.494, 7.578, 10.385], [9.533, 9.768, 7.826], [2.144, 2.159, 11.526], [4.379, 6.017, 6.063], [9.6, 6.683, 13.778], [1.183, 1.844, 6.902], [1.805, 10.326, 10.533], [4.856, 1.763, 18.941], [7.412, 3.39, 12.712], [5.341, 3.475, 5.805], [5.293, 9.762, 9.242], [4.976, 4.517, 11.803], [3.704, 10.429, 7.579], [3.813, 7.754, 8.032], [7.659, 6.962, 11.873], [0.068, 3.952, 11.745], [9.352, 4.511, 7.47], [2.787, 3.875, 6.166], [0.573, 2.354, 11.78], [4.206, 8.718, 5.686], [8.06, 6.457, 13.367], [10.207, 10.054, 9.224], [7.735, 4.831, 13.428], [0.736, 7.828, 9.97], [8.01, 2.209, 13.583], [7.197, 1.58, 5.526], [9.086, 9.872, 14.05], [3.246, 4.405, 9.304], [6.092, 5.103, 10.752], [8.646, 0.603, 7.519], [3.846, 3.971, 10.716], [1.56, 3.396, 7.113], [2.054, 3.38, 8.659], [4.443, 8.355, 9.476], [3.645, 8.421, 13.933], [2.038, 6.991, 10.521], [2.962, 0.804, 11.15], [3.173, 8.19, 10.444], [7.62, 7.162, 7.825], [9.89, 1.242, 5.284], [4.726, 0.668, 8.609], [10.407, 10.234, 13.213], [3.666, 0.144, 12.405], [8.622, 8.436, 7.822], [0.484, 9.348, 10.454], [7.536, 6.688, 9.321], [3.887, 1.285, 9.858], [4.547, 5.562, 12.88], [9.582, 4.357, 9.066], [0.354, 4.46, 6.834], [2.179, 3.081, 14.887], [4.675, 0.869, 5.35], [4.265, 4.461, 6.518], [8.067, 3.449, 11.18], [3.661, 10.243, 5.954], [2.461, 5.816, 9.446], [8.454, 5.859, 7.241], [10.224, 2.099, 10.351], [5.608, 1.663, 7.686], [5.786, 3.235, 12.489], [6.298, 7.531, 6.938], [10.138, 5.058, 18.841], [6.426, 1.557, 22.561], [1.415, 2.889, 17.407], [4.988, 1.556, 21.036], [1.729, 1.441, 15.974], [10.243, 5.051, 21.031], [6.1, 10.305, 20.749], [8.871, 5.05, 22.5], [3.574, 6.811, 20.556], [10.238, 1.555, 21.032], [2.711, 4.86, 18.351], [4.985, 8.557, 21.041], [3.572, 10.309, 20.553], [7.573, 10.304, 22.133], [8.832, 3.296, 20.548], [3.9, 6.605, 18.09], [7.576, 6.803, 22.134], [7.576, 3.3, 22.131], [8.612, 6.886, 17.093], [10.108, 1.417, 18.958], [3.615, 8.561, 22.513], [0.142, 6.877, 17.736], [7.505, 4.324, 18.039], [8.826, 6.806, 20.549], [2.338, 9.477, 18.907], [8.69, 10.193, 18.516], [1.174, 8.556, 22.56], [3.464, 6.122, 16.153], [2.323, 6.806, 22.138], [6.186, 2.773, 17.712], [6.109, 3.304, 20.74], [5.279, 5.318, 18.972], [10.114, 9.5, 11.766], [9.292, 3.218, 18.339], [0.86, 3.303, 20.74], [6.432, 5.052, 22.561], [8.448, 1.355, 15.388], [1.393, 9.688, 13.58], [2.035, 7.658, 18.051], [2.325, 3.303, 22.135], [3.233, 0.407, 14.988], [7.452, 8.651, 18.835], [0.852, 6.805, 20.747], [10.378, 8.832, 18.888], [0.85, 10.306, 20.747], [7.09, 6.612, 18.48], [2.321, 10.307, 22.137], [8.867, 8.556, 22.504], [6.539, 1.908, 15.971], [2.293, 4.532, 16.288], [3.616, 1.556, 22.51], [3.581, 3.302, 20.552], [3.1, 2.856, 18.561], [6.101, 6.806, 20.75], [1.179, 5.053, 22.561], [10.237, 8.556, 21.033], [4.992, 5.053, 21.037], [-0.011, 0.852, 15.535], [0.653, 5.608, 16.245], [4.193, 8.631, 18.881], [8.822, 10.306, 20.547], [9.137, 2.913, 16.377], [4.179, 3.198, 16.934], [6.427, 8.555, 22.564], [7.646, 1.531, 18.399], [8.149, 10.004, 16.488], [1.174, 1.559, 22.562], [2.462, 0.543, 17.806], [8.807, 8.336, 15.484], [0.092, 8.223, 16.153], [3.62, 5.054, 22.506], [8.866, 1.55, 22.506], [1.696, 7.439, 14.844], [5.738, 7.178, 17.244], [1.263, 1.286, 9.011], [0.382, 5.732, 12.726], [0.054, 1.348, 12.885], [9.036, 4.969, 15.586], [3.552, 7.064, 12.694], [1.853, 6.527, 12.006], [7.272, 7.283, 14.498], [5.12, 6.89, 14.906], [5.72, 9.617, 17.509], [4.619, 2.328, 14.67]]}, "run_times": ["melt and quench of 2 cells with the learned potential PET-MAD, 64 runs (156 atoms): 2,071 to 7,393 s each on 4 vCPUs (AMD EPYC, Intel Xeon).", "r²SCAN relaxation, 126 runs (156 atoms): 105 to 1,042 s each on 16 vCPUs (AMD EPYC, Intel Xeon).", "HSE06 single point, 4 runs (156 atoms): 309 to 415 s each on 16 vCPUs (AMD EPYC)."]}